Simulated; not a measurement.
{"formula": "CsTaSiSe5", "space_group": "P-1", "property": "electric field gradients and quadrupole couplings", "method": {"name": "r²SCAN+rVV10", "program": "dft", "known_error": "In our tests on 74 crystals, 83 quadrupole couplings of various elements lay typically 10% from the measured ones, and within 25% four times in five, though small ones can be far off."}, "notes": ["The gradients are for atoms at rest. Vzz is the tensor's principal value of largest size. A coupling is the size of eQVzz/h, for the isotope's tabulated quadrupole moment Q (Stone, IAEA, INDC(NDS)-0833, 2021). A site's number counts its element's sites in the structure's order.", "Spin–orbit coupling is left out, which can move the gradients at and beside Ta. In our tests it moved some heavy elements' by next to nothing, and Bi's in Bi₂Se₃ by over half."], "caution": "Some of these results are doubtful; see the notes after them.", "structure": {"cell": {"a": 7.284, "b": 7.341, "c": 9.513, "alpha": 69.65, "beta": 77.98, "gamma": 74.36}, "sites": [["Cs", "2i", 0.0878, 0.3714, 0.322], ["Ta", "2i", 0.2608, 0.9741, 0.9962], ["Si", "2i", 0.4799, 0.6987, 0.3791], ["Se", "2i", 0.0688, 0.7649, 0.9648], ["Se", "2i", 0.1953, 0.8684, 0.2953], ["Se", "2i", 0.2854, 0.1284, 0.7011], ["Se", "2i", 0.4257, 0.2576, 0.9947], ["Se", "2i", 0.4278, 0.6192, 0.6399]], "relaxed_in": "r²SCAN+rVV10", "starting_structure": "a guess, made by putting other elements into another crystal's structure, and relaxing or resizing it with learned potentials"}, "values": {"sites": {"Cs": {"Vzz_1e21_V_per_m2": 4.21, "asymmetry": 0.55, "Vzz_axis": "at 65° to its shortest bond (to Se)", "isotope": "133Cs", "quadrupole_coupling_size_MHz": 0.349, "highest_NQR_line_MHz": 0.072}, "Ta": {"Vzz_1e21_V_per_m2": 7.93, "asymmetry": 0.44, "isotope": "181Ta", "quadrupole_coupling_size_MHz": 608, "highest_NQR_line_MHz": 128}, "Si": {"Vzz_1e21_V_per_m2": 1.75, "asymmetry": 0.79}, "Se1": {"Vzz_1e21_V_per_m2": 7.4, "asymmetry": 0.94}, "Se2": {"Vzz_1e21_V_per_m2": 23.7, "asymmetry": 0.49}, "Se3": {"Vzz_1e21_V_per_m2": 24.0, "asymmetry": 0.4}, "Se4": {"Vzz_1e21_V_per_m2": -7.09, "asymmetry": 0.73}, "Se5": {"Vzz_1e21_V_per_m2": -30.2, "asymmetry": 0.46}}}, "ground_state": {"method": "r²SCAN+rVV10", "program": "dft", "energy_above_hull_meV_per_atom": 0, "magnetic_order": "none"}, "notes_on_the_results": {"notes": ["Where the asymmetry is near 1, Vzz's sign and axis say little.", "The remaining notes are on the crystal's structure and ground state.", "At its size, the gap in r²SCAN+rVV10 is typically 20 to 40% too narrow, by our tests, and can be under half the real one."]}, "run_times": {"this_property": ["r²SCAN+rVV10 single point with electric field gradients (16 atoms, 90 k-points): 18 s on 16 vCPUs (Intel Xeon)."]}}